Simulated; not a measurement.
{"formula": "Ba4GaBi8", "space_group": "Pmm2", "property": "orbital make-up of the electronic states", "method": {"name": "r²SCAN+rVV10, with Löwdin's projections of the states", "program": "our DFT code", "known_error": "In our tests on 61 crystals, our DFT code and VASP agreed within 0.05 eV on a centre and 1 point on a share nine times in ten, but another choice of orbitals often changes a share by 10 to 60% of itself, and typically moves a centre by 0.1 eV, or by 0.3 for an early metal's d and 0.7 for a metal's p."}, "notes": ["Our DFT code projects the states on free atoms' orbitals, made orthogonal by Löwdin's method, and our own script averages over energy, so counts and shares are approximate.", "A shell's centre is the mean energy of the middle 80% of its filled states, over all its element's atoms, and its marks are the means around their 10% and 90% points. Its count includes its share of the bonds, so a formally empty shell has one too.", "Energies are from the Fermi level, and states are counted down to −17 eV. A shell may have gaps between its marks, so its centre is a mean and needn't be a level. Weight in a distant band can pull a mark far out, and the centre too.", "Densities of states are of both spins, and are converged to about 5%, except beside narrow peaks and in dips. Those at the Fermi level are averaged over about 0.1 eV, so beside a steep edge they take in its tail.", "The rest of the states lies in shells that aren't named, such as most elements' outer s, or in no orbital, as between the atoms. Most metals' empty p shells aren't projected on, so their neighbours' counts and shares take in part of that weight.", "The empty d shell of Ba is projected on for the shares, and not for the counts.", "The d shell of Ba is wide enough to take in part of the neighbours' states, so its weight at the Fermi level can be too high.", "These states are calculated without spin–orbit coupling, which would split Ba 5p and Bi 6p."], "structure": {"cell": {"a": 4.729, "b": 5.115, "c": 19.138}, "sites": [["Ba", "1a", 0, 0, 0], ["Ba", "1b", 0, 0.5, 0.4797], ["Ba", "1c", 0.5, 0, 0.1983], ["Ba", "1d", 0.5, 0.5, 0.6991], ["Ga", "1a", 0, 0, 0.7708], ["Bi", "1a", 0, 0, 0.3453], ["Bi", "1a", 0, 0, 0.6215], ["Bi", "1b", 0, 0.5, 0.1567], ["Bi", "1b", 0, 0.5, 0.8549], ["Bi", "1c", 0.5, 0, 0.5091], ["Bi", "1c", 0.5, 0, 0.8543], ["Bi", "1d", 0.5, 0.5, 0.0485], ["Bi", "1d", 0.5, 0.5, 0.3331]], "relaxed_in": "r²SCAN+rVV10", "starting_structure": "a calculated one from the Alexandria database"}, "values": {"filled_shells": {"Ba 5p": {"electrons_per_atom": 6.0, "centre_eV": -13.94, "lower_mark_eV": -14.4, "upper_mark_eV": -13.1}, "Ga 4s": {"electrons_per_atom": 1.4, "centre_eV": -5.83, "lower_mark_eV": -10.3, "upper_mark_eV": -0.8}, "Ga 4p": {"electrons_per_atom": 2.1, "centre_eV": null, "lower_mark_eV": null, "upper_mark_eV": -1.2}, "Bi 6s": {"electrons_per_atom": 1.9, "centre_eV": -10.68, "lower_mark_eV": -12.2, "upper_mark_eV": -7.5}, "Bi 6p": {"electrons_per_atom": 3.7, "centre_eV": -2.21, "lower_mark_eV": -5.3, "upper_mark_eV": -0.7}}, "states_at_the_fermi_level_per_eV_per_atom": 0.38, "mean_states_per_eV_per_atom_in_ranges_from_the_fermi_level": {"−1.5 to 0 eV": 0.57, "−0.3 to 0 eV": 0.39, "0 to 0.3 eV": 0.36, "0 to 1.5 eV": 0.49}, "shares_at_the_fermi_level_percent": {"Bi 6p": 67, "Ba 5d": 18, "Bi 6s": 4, "Ga 4p": 4, "Ga 4s": 3, "the rest": 4}, "states_at_the_fermi_level_per_eV_per_atom_of_its_element": {"Ba 5d": 0.22, "Ga 4s": 0.15, "Ga 4p": 0.18, "Bi 6s": 0.028, "Bi 6p": 0.42}}, "ground_state": {"method": "r²SCAN+rVV10", "program": "our DFT code", "energy_above_hull_meV_per_atom": 57, "magnetic_order": "none"}, "notes_on_the_results": {"notes": ["Part of Ga 4p lies far down, among the s bands, which pull its lower mark down to −11.7 eV, and can pull its centre too, which comes out at −4.26 eV, so neither is given as a value.", "Within 1.5 eV of the Fermi level the density of states, per eV and atom and averaged over about 0.1 eV, is highest (0.86) at the lower end of that range. Within 1.5 eV of the Fermi level it is lowest (0.33) at +0.35 eV."]}, "run_times": {"this_property": ["Our DFT code, r²SCAN+rVV10 single point with density of states, 2 runs (13 atoms, 168 k-points, 728-point k-mesh for the density of states): 2.1 min each on 16 vCPUs (AMD EPYC).", "Of these, the runs added for the analysis of the shells (methods run: r²SCAN+rVV10) used 34 vCPU-minutes.", "Of these, the runs added for the analysis of the Fermi level (methods run: r²SCAN+rVV10) used 34 vCPU-minutes.", "A calculation may also rest on runs that weren't added for it."]}}